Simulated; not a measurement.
{"formula": "Ga2SbAs", "space_group": "I-42d", "property": "point defect", "of": {"defect": "interstitial H"}, "method": {"name": "HSE06 supercell at one k-point, with the atoms held where r²SCAN+rVV10 left them after a search in PBEsol, and corrected for its size", "program": "VASP 6.6.1, with our DFT code for the band gap and the permittivities, our DFT code for the step to the valence-band top, and pydefect 0.10.1 for the correction", "known_error": "Hydrogen's levels were 0.09 eV from measured ones on average in eight semiconductors. Any check of this hybrid's levels against measurement, here or in the notes, used r²SCAN's step from the supercell's highest filled level to the valence-band top. None was repeated with the hybrid's own step, which is used here. That step is calculated in our DFT code, and is taken to be the same in VASP."}, "notes": ["Charges from +1 to −3 were calculated, in a supercell of 48 atoms whose images lie 11.0 Å apart. There, at one mean-value k-point, away from Γ, VASP relaxed 17 defect structures with PBEsol, and then, with r²SCAN+rVV10, the best at each charge that the defect held. A relaxation stops, often at its first step in the second functional, once it is predicted to gain under 4 meV more in the first or 8 meV in the second, and that gain is counted. One that runs out of steps may have up to 50 meV left. The size correction (after Kumagai and Oba) uses a static permittivity of 15.0 to 15.2 by axis.", "Only its likeliest places were calculated, so a lower one may have been missed. Only the nearest neighbours are listed, so longer bonds may be left out.", "The remaining notes are on the crystal's structure and ground state.", "Without spin–orbit coupling, a narrow gap in r²SCAN+rVV10 of a compound of Sb, Te, Hg or Tl can be too wide as well as too narrow.", "With spin–orbit coupling a gap in r²SCAN+rVV10 is usually too narrow, so it needn't be nearer the real one than the gap without."], "structure": {"cell": {"a": 5.88, "c": 11.717}, "sites": [["Ga", "8d", 0.2749, 0.25, 0.125], ["Sb", "4a", 0, 0, 0], ["As", "4b", 0, 0, 0.5]], "relaxed_in": "r²SCAN+rVV10", "starting_structure": "a calculated one from the Alexandria database"}, "values": {"host_band_gap_eV": 1.07, "stable_charges": [1, -1], "transition_levels": [{"charges": "+1/-1", "above_valence_band_eV": 0.64, "below_conduction_band_eV": 0.43}]}, "ground_state": {"method": "r²SCAN+rVV10", "program": "our DFT code", "energy_above_hull_meV_per_atom": 17, "magnetic_order": "none"}, "notes_on_the_results": {"notes": ["VASP then ran HSE06 on three of the defect's structures and on the perfect cell, with the atoms held. Those are the states that were stable in r²SCAN or might become so, and the hybrid hasn't tested any other charge. The valence-band top is the perfect cell's highest level, moved by HSE06's own step from its k-point to the true top, and the gap of 1.1 eV is HSE06's by our DFT code. These values leave out spin–orbit coupling, which narrows the ground state's gap by 0.15 eV. The step from the perfect cell's highest filled level to the valence-band top is 0.28 eV, by two HSE06 runs in our DFT code on r²SCAN+rVV10's structures: the perfect supercell at its one k-point, and the crystal's own cell on a k-mesh. Having only one k-point shifts that level, usually downwards through the exact exchange, and counting the step from it cancels that error.", "As the Fermi level rises through the gap, the defect's charge goes from +1 to −1. (+1/−1) lies 0.64 eV above the valence-band top and 0.43 eV below the conduction-band bottom. It takes more than one electron at once (negative U), and there the charge 0 lies 0.40 eV higher.", "Counting from the valence-band top, the study from r²SCAN+rVV10's energies, in the same gap, has (+1/−1) at 0.50 eV.", "At a charge of +1, it has 1 As at 1.52 Å. At a charge of −1, it has 2 Ga at 1.80 to 1.84 Å."]}, "run_times": {"this_property": ["Our DFT code, r²SCAN single point, 2 runs (8 atoms): 12 s (200 k-points) and 13 s (75 k-points) on 4 vCPUs.", "Our DFT code, r²SCAN single point with band energies, 3 runs (8 atoms): from 8 s (5×5×5 k-mesh, bands at 4 k-points) to 15 s (147 k-points, bands at 3 k-points) on 4 vCPUs (Intel Xeon), summing to 37 s.", "Our DFT code, HSE06 single point with band energies (8 atoms, 75 k-points, bands at 2 k-points): 61 s on 16 vCPUs (AMD EPYC).", "Our DFT code, r²SCAN DFPT Γ-point phonons, permittivity and Born charges with their ground state (8 atoms, 200 k-points, further k-points of its own for the field's response): 78 s on 16 vCPUs (AMD EPYC).", "pydefect, finite-size charge corrections, 21 runs: 2 to 4 s each on 4 vCPUs, summing to 55 s.", "Our DFT code, HSE06 single point of the perfect supercell for the step to the valence-band top (48 atoms, 1 k-point): 79 s on 16 vCPUs (Intel Xeon).", "Our DFT code, HSE06 single point with band edges for the step to the valence-band top (8 atoms, 125 k-points): 50 s on 16 vCPUs (Intel Xeon).", "Its runs, timed or not, include those on the perfect crystal, and the semilocal search for the defect's structures."]}}